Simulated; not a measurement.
{"subject": "Diffusion of one Ru adatom on Si(111), with one F on each top Si atom", "series": ["Adatoms on Si(111), with one F on each top Si atom, in which the adatom changes"], "substrate": "The cell has F₉H₉Si₅₄ and one adatom, in 11.53 × 11.53 Å at 120°, and is 25.6 Å high. The slab was cut from the bulk crystal, with 3 bilayers and an H-capped back. The lowest bilayer and its H are held. Its lattice constants are r²SCAN+rVV10's. The full, ordered layer is an idealised ending. The clean slab was relaxed in each semilocal method, also from one random shake, which found nothing lower by over 0.02 eV.", "method": {"r²SCAN+rVV10": "Plane-wave PAW in the DFT code, with a cutoff of 570 eV (the middle of a smooth one), 2 × 2 k-points centred on Γ, Gaussian smearing of 0.01 eV extrapolated to zero, and a dipole correction. Spin is collinear, with a free moment. Each site and saddle is converged to 0.03 eV/Å on DFT's own forces, and each saddle's DFT curvature along its path is negative or nearly zero, unless a doubt says otherwise. Forces had an SCF tolerance of 1e-6 eV an atom, which is looser than the default. Each energy had the default, and the program's search for lower electronic states.", "rev-vdW-DF2": "Converged in the same way in the same cell, with a cutoff of 510 eV. r²SCAN+rVV10's points didn't give its barriers, so it had a search of its own, from those paths.", "PBEsol": "Converged in the same way in the same cell, with a cutoff of 510 eV. r²SCAN+rVV10's points didn't give its barriers, so it had a search of its own, from those paths.", "HSE06+D3(BJ)": "Single points on r²SCAN+rVV10's structures, at 510 eV, with the search for lower electronic states. D3 has its published weights, under which its coefficients can jump along a path, so the barriers are HSE06's without it. Only each route's highest saddle was repeated.", "search": "The learned potential PET-MAD-S v1.6.0, corrected to this case's 120 r²SCAN+rVV10 points, proposed the structures. From 8 unlike places it found 4 sites and traced 10 paths between sites. Exchange with the surface's atoms isn't covered. Every energy here is DFT's, but which sites a saddle joins, and the stability of each point in other directions, rest on that corrected potential. Two uncorrected potentials also relaxed starts on and between the surface's caps, and gave no new low site. Further rounds let routes stop at minima beneath the surface that lie above the lowest site, but DFT converged no lower route, so the sites and routes are the earlier rounds'.", "left_out": "The energies have no zero-point or thermal part, and no spin–orbit coupling. The cell is neutral, and the surface has no defects but those named."}, "known_errors": ["Against 87 measured barriers on flat faces, mostly of metals, r²SCAN+rVV10's median error is 26% (0.08 eV), more often too high than too low, which misses our mark of 20%. Between cases that share an adatom or a substrate and differ by over 0.1 eV, it has the right order in 169 of 186 pairs, with a mean error of 47% of the mean difference. The measurements have errors too, and those of different laboratories sometimes differ severalfold. Only 9 of them aren't on metals (Ge(001), Si(001), TiO2(110), graphene), and there the median error is 31% (0.09 eV), or 26% in PBEsol.", "Against 26 measured adsorption energies of metal atoms, nearly all on metals, r²SCAN+rVV10's median error is 26% (0.53 eV; always guessing the measured median gives 15%), and it binds too strongly in 21. That misses our mark of 10%.", "A harder search from other starts, begun on another potential, was made for 19 random cases of this sort (4 slower ones, on the less symmetric faces above all, had not ended, and may do worse). It changed 1 of 18 barriers by over 0.03 eV (+0.12 eV), and 3 more had a value in only one of the searches. Rearranged structures are only met by chance, and it met one over 0.1 eV below the usual search's lowest in 4 of those cases. In one its lowest site was 0.1 eV (3%) lower.", "Thicker or wider slabs of this sort weren't tried with an adatom."], "meanings": "An adsorption energy is from the clean slab and the free atom, and is negative where the atom binds. A barrier for hopping is the highest saddle on the lowest route that was found from the adatom's lowest site to a copy of it, less that site's energy. A structure counts as rearranged, and not as a site, if an atom of the slab has left its place, or if the adatom lies over 2 Å below where it would touch the slab from above (by covalent radii). The capping F isn't counted in that height, so a site may lie between the caps or under them. At a site no such F has come off the slab.", "doubts": ["Some of these results are doubtful; see the notes after them."], "energies_eV": {"adsorption energy": {"r²SCAN+rVV10": -4.575, "rev-vdW-DF2": -5.031, "PBEsol": -5.995, "HSE06+D3(BJ)": -3.803}, "adsorption energy in the rearranged structure": {"r²SCAN+rVV10": -4.997}}, "not_found": ["The barrier for hopping in the easiest direction isn't given in r²SCAN+rVV10 and HSE06, as r²SCAN+rVV10's lowest route climbs out of the top bilayer, in which the atom lies. That route's top lies 1.70 and 1.43 eV above the site.", "The barrier for hopping in the easiest direction isn't given in rev-vdW-DF2, as rev-vdW-DF2's lowest route climbs out of the top bilayer, in which the atom lies. That route's top lies 1.79 eV above the site.", "The barrier for hopping in the easiest direction isn't given in PBEsol, as PBEsol's lowest route climbs out of the top bilayer, in which the atom lies. That route's top lies 2.07 eV above the site."], "agreement_between_methods": ["The adsorption energy spans 2.192 eV among these 4 methods, or 45% of their mean size.", "They agree on the sign of each energy that more than one of them gives."], "sites_and_saddles_in_r²SCAN+rVV10": {"lowest site": {"nearest_neighbours_A": "2 Si at 2.34, 1 Si at 2.36, 2 Si at 2.37, 1 Si at 2.42", "height_over_the_clean_slab's_outermost_atom_A": -1.44, "most_displaced_atom_of_the_slab": "F, by 0.63 Å", "adatom's_Bader_charge_e": -0.84, "adatom's_Hirshfeld_moment_muB": 0.12, "cell's_moment_muB": 0.5, "atoms_around_the_adatom_A": "Ru 0.00 0.00 0.00; Si 1.98 1.23 0.08; Si -1.98 1.23 0.08; Si 0.00 -2.36 0.07; Si -1.90 -1.13 -0.86; Si 1.90 -1.13 -0.86; Si 0.00 2.25 -0.90; F -2.36 1.51 1.61; F 2.36 1.51 1.61; F 0.00 -2.82 1.61; Si 1.92 -1.12 -3.23; Si -1.92 -1.12 -3.23; Si 0.00 2.22 -3.25; Si 0.00 0.00 -4.04"}, "saddle of the hop, whose barrier isn't given": {"energy_over_the_lowest_site_eV": 1.702, "nearest_neighbours_A": "1 Si at 2.17, 1 Si at 2.30, 1 Si at 2.39", "height_over_the_clean_slab's_outermost_atom_A": -0.44, "most_displaced_atom_of_the_slab": "F, by 0.95 Å, with its neighbours 1 Si at 1.63 Å", "adatom's_Hirshfeld_moment_muB": 1.12, "cell's_moment_muB": 2.0, "highest_filled_and_lowest_empty_level_at_the_sampled_k_points_from_the_vacuum_eV": {"r²SCAN+rVV10": [-5.72, -5.38], "HSE06+D3(BJ)": [-5.99, -5.09]}, "adatom's_rough_share_of_the_motion_along_the_path": 0.44, "atoms_around_the_adatom_A": "Ru 0.00 0.00 0.00; Si -0.29 0.51 -2.09; Si 1.92 -0.95 -0.85; Si -2.01 -0.91 -0.92; F -0.11 2.72 0.47; F -2.56 -1.11 0.60; Si -0.08 2.65 -1.16; F 2.67 -1.32 0.55; Si 1.83 -3.03 -1.92; Si -1.97 -3.04 -1.90; F -0.05 -4.13 0.44; Si 3.70 0.26 -1.89"}, "other site 1": {"energy_over_the_lowest_site_eV": 1.583, "nearest_neighbours_A": "1 Si at 2.23, 1 Si at 2.28, 1 Si at 2.39", "height_over_the_clean_slab's_outermost_atom_A": -0.4, "most_displaced_atom_of_the_slab": "F, by 1.17 Å, with its neighbours 1 Si at 1.63 Å", "adatom's_Hirshfeld_moment_muB": 1.38, "cell's_moment_muB": 2.0, "highest_filled_and_lowest_empty_level_at_the_sampled_k_points_from_the_vacuum_eV": {"r²SCAN+rVV10": [-5.68, -5.13]}, "atoms_around_the_adatom_A": "Ru 0.00 0.00 0.00; Si 0.14 1.14 -1.91; Si -2.08 -0.28 -0.91; Si 2.09 -0.19 -1.14; F 2.49 -0.26 0.46; F -2.92 -0.61 0.45; F 0.09 3.30 0.40; F 0.07 -3.31 0.39; Si 0.09 3.33 -1.21; Si -1.86 -2.34 -1.99; Si 0.07 -3.42 -1.22; Si 2.00 -2.35 -2.00"}, "other site 2": {"energy_over_the_lowest_site_eV": 1.597, "nearest_neighbours_A": "1 Si at 2.16, 1 Si at 2.33, 2 Si at 2.46", "height_over_the_clean_slab's_outermost_atom_A": -0.57, "most_displaced_atom_of_the_slab": "F, by 0.74 Å", "adatom's_Bader_charge_e": -1.0, "adatom's_Hirshfeld_moment_muB": 0.91, "cell's_moment_muB": 2.0, "highest_filled_and_lowest_empty_level_at_the_sampled_k_points_from_the_vacuum_eV": {"r²SCAN+rVV10": [-5.96, -5.36]}, "atoms_around_the_adatom_A": "Ru 0.00 0.00 0.00; Si 0.00 -0.48 -2.10; Si 0.00 2.20 -0.77; Si -2.00 -1.18 -0.82; Si 2.00 -1.18 -0.82; F 2.38 -1.43 0.75; F -2.38 -1.43 0.75; F 0.00 2.91 0.70; Si 1.89 3.23 -1.77; Si -1.89 3.23 -1.77"}, "rearranged structure": {"energy_over_the_lowest_site_eV": -0.422, "place": "beneath the surface", "nearest_neighbours_A": "3 Si at 2.41, 1 Si at 2.49, 3 Si at 2.70, 1 Si at 2.74, 2 Si at 2.75", "height_over_the_clean_slab's_outermost_atom_A": -3.98, "most_displaced_atom_of_the_slab": "Si, by 0.11 Å", "adatom's_Bader_charge_e": -0.42, "adatom's_Hirshfeld_moment_muB": 1.0, "cell's_moment_muB": 2.0, "highest_filled_and_lowest_empty_level_at_the_sampled_k_points_from_the_vacuum_eV": {"r²SCAN+rVV10": [-6.4, -5.98]}, "atoms_around_the_adatom_A": "Ru 0.00 0.00 0.00; Si -1.98 1.14 -0.77; Si 1.98 1.14 -0.77; Si 0.00 -2.29 -0.77; Si 0.00 0.00 2.49; Si 0.00 2.23 -1.52; Si -1.93 -1.12 -1.52; Si 1.93 -1.12 -1.52; Si -1.91 1.10 1.64; Si 0.00 -2.20 1.64; Si 1.91 1.10 1.64; F 0.00 0.00 4.08"}}, "in_the_other_searches": {"rev-vdW-DF2": {"lowest site": {"nearest_neighbours_A": "2 Si at 2.34, 1 Si at 2.37, 2 Si at 2.38, 1 Si at 2.43", "size_of_the_adatom's_moment_muB": 0.1}, "saddle of the easiest hop": {"nearest_neighbours_A": "1 Si at 2.22, 1 Si at 2.30, 1 Si at 2.31", "size_of_the_adatom's_moment_muB": 0.06}}, "PBEsol": {"lowest site": {"nearest_neighbours_A": "2 Si at 2.34, 1 Si at 2.36, 2 Si at 2.37, 1 Si at 2.41", "size_of_the_adatom's_moment_muB": 0.09}, "saddle of the easiest hop": {"nearest_neighbours_A": "1 Si at 2.17, 2 Si at 2.28", "size_of_the_adatom's_moment_muB": 0.0}}}, "clean_surface": {"band_edges_on_a_Γ_centred_3x3_mesh_from_the_vacuum_eV": {"r²SCAN+rVV10": [-6.69, -5.53], "HSE06+D3(BJ)": [-7.07, -5.48]}, "the_same_at_the_k_points_of_the_adatom's_runs,_which_can_miss_the_edges": {"r²SCAN+rVV10": [-6.69, -5.53], "HSE06+D3(BJ)": [-7.07, -5.47]}}, "free_atom": {"moment_muB": {"r²SCAN+rVV10": 4.0, "rev-vdW-DF2": 4.0, "PBEsol": 4.0, "HSE06+D3(BJ)": 4.0}}, "notes_on_the_results": {"doubts": ["The search in r²SCAN+rVV10 ended with a site or path that DFT hadn't converged and that might change a barrier.", "The search met a structure in which the atom has gone beneath the surface, or displaced or reacted with its atoms, and which is 0.42 eV lower in r²SCAN+rVV10. So any barriers are those of a metastable adatom, and the barrier to that structure, which wasn't calculated, may be lower.", "In r²SCAN+rVV10 a path between sites that is lower than the hop leads down into a rearranged structure, on the corrected potential. It wasn't counted as a hop, so the atom may well sink or react before it hops, and no rates are given.", "At the lowest site the atom lies within the top layers, with six or more of their atoms around it, so it is no ordinary adatom.", "In r²SCAN+rVV10 the lowest site has partly filled or nearly touching levels, so the energy and moment there may depend on the cell and the k-mesh, and no polaron was sought.", "In HSE06+D3(BJ) the lowest site has partly filled or nearly touching levels, so the energy and moment there may depend on the cell and the k-mesh, and no polaron was sought.", "In r²SCAN+rVV10 and HSE06+D3(BJ) the spin differs between a site and its saddle. The barrier assumes that it changes freely, and a crossing of the two states elsewhere on the path could lie higher."]}, "run_times": ["r²SCAN+rVV10 relaxation of a clean slab (72 atoms): 74 s on 16 vCPUs (AMD EPYC).", "search for sites and paths on the learned potential PET-MAD-S v1.6.0 (73 atoms): 355 s on 8 vCPUs (Intel Xeon).", "r²SCAN+rVV10 single points that steer the search in the DFT code, 7 runs (73 atoms): 90 to 251 s each on 16 vCPUs (AMD EPYC, Intel Xeon).", "search for sites and paths on the learned potential PET-MAD-S v1.6.0, corrected to the DFT points so far, 21 runs (73 atoms): 167 to 1,114 s each on 8 vCPUs (AMD EPYC, Intel Xeon).", "r²SCAN+rVV10 points that settle a minimum, and its search for lower states, in the DFT code, 6 runs (73 atoms): 330 to 610 s each on 16 vCPUs (AMD EPYC, AMD EPYC 9755, Intel Xeon).", "r²SCAN+rVV10 points that settle a saddle, and its search for lower states, in the DFT code, 13 runs (73 atoms): 176 to 3,573 s each on 16 vCPUs (AMD EPYC, Intel Xeon, Intel Xeon 6975P-C).", "search for sites between the caps, on the learned potential PET-MAD-S v1.6.0 (73 atoms): 61 s on 16 vCPUs (AMD EPYC).", "search for sites between the caps, on the learned potential PET-OMat-S v1.0.0 (73 atoms): 63 s on 16 vCPUs (AMD EPYC).", "r²SCAN+rVV10 single point of a clean slab, with the search for lower states, in the DFT code (72 atoms): 52 s on 16 vCPUs (AMD EPYC).", "r²SCAN+rVV10 states of a free atom in the DFT code (1 atoms): 60 s on 8 vCPUs (AMD EPYC).", "r²SCAN+rVV10 single point of a clean slab, for its band edges, in the DFT code (72 atoms): 9 s on one H200.", "rev-vdW-DF2 relaxation of a clean slab, 2 runs (72 atoms): 16 to 64 s each on 16 vCPUs (AMD EPYC).", "rev-vdW-DF2 single point of a clean slab, with the search for lower states, in the DFT code (72 atoms): 41 s on 16 vCPUs (AMD EPYC).", "rev-vdW-DF2 states of a free atom in the DFT code (1 atoms): 30 s on 8 vCPUs (AMD EPYC).", "rev-vdW-DF2 points that settle a minimum, and its search for lower states, in the DFT code, 2 runs (73 atoms): 156 to 179 s each on 16 vCPUs (AMD EPYC).", "rev-vdW-DF2 points that settle a saddle, and its search for lower states, in the DFT code, 4 runs (73 atoms): 272 to 804 s each on 16 vCPUs (AMD EPYC, Intel Xeon).", "rev-vdW-DF2 single points that steer the search in the DFT code, 2 runs (73 atoms): 40 to 105 s each on 16 vCPUs (AMD EPYC).", "PBEsol relaxation of a clean slab, 2 runs (72 atoms): 12 to 57 s each on 16 vCPUs (AMD EPYC).", "PBEsol single point of a clean slab, with the search for lower states, in the DFT code (72 atoms): 44 s on 16 vCPUs (AMD EPYC).", "PBEsol states of a free atom in the DFT code (1 atoms): 14 s on 8 vCPUs (AMD EPYC).", "PBEsol points that settle a minimum, and its search for lower states, in the DFT code, 2 runs (73 atoms): 99 to 219 s each on 16 vCPUs (AMD EPYC).", "PBEsol points that settle a saddle, and its search for lower states, in the DFT code, 3 runs (73 atoms): 266 to 6,964 s each on 16 vCPUs (AMD EPYC, Intel Xeon).", "PBEsol single points that steer the search in the DFT code (73 atoms): 42 s on 16 vCPUs (Intel Xeon).", "HSE06+D3(BJ) single point of a clean slab, with the search for lower states, in the DFT code (72 atoms): 25 s on one H200.", "HSE06+D3(BJ) states of a free atom in the DFT code (1 atoms): 48 s on 8 vCPUs (AMD EPYC).", "HSE06+D3(BJ) single point of a clean slab, for its band edges, in the DFT code (72 atoms): 13 s on one H200.", "HSE06+D3(BJ) single points, with the search for lower states, in the DFT code (73 atoms): 1,931 s on 32 vCPUs (Intel Xeon)."]}